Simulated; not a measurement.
{"formula": "NiV2Se4", "space_group": "P-3m1", "property": "effective masses", "method": {"name": "r²SCAN+rVV10 without spin–orbit coupling or phonons, as the bare bands' conductivity masses, averaged over each edge's carriers at 300 K", "program": "The DFT code and BoltzTraP2 26.3.1", "known_error": "We have no test on magnets, whose masses depend strongly on the functional."}, "notes": ["A carrier's mass is the harmonic mean over directions.", "The distance to the next band is the least at one k-point, among the states within 0.1 eV of the edge.", "Spin–orbit coupling splits a degenerate valence top, and can make the holes' density-of-states mass lighter.", "The moments are held in their order, which a real crystal may have lost at 300 K. Another order, even of nearly the same energy, can halve or double a heavy mass.", "Values are capped at 50 mₑ. A heavier mass is only rough, and the interpolation's noise can make it far too light.", "The remaining notes are on the crystal's structure and ground state.", "r²SCAN's large moments can open a gap in a chalcogenide or pnictide of Fe, Co or Ni that is really a metal, as FeSe is, though a real gap may also be over twice as wide.", "r²SCAN+rVV10 can choose the wrong magnetic order, or give one to a crystal that really has none."], "caution": "Some of these results are doubtful; see the notes after them.", "structure": {"cell": {"a": 3.619, "c": 11.705}, "sites": [["Ni", "1a", 0, 0, 0], ["V", "2c", 0, 0, 0.256], ["Se", "2d", "1/3", "2/3", 0.1173], ["Se", "2d", "1/3", "2/3", 0.6291]], "relaxed_in": "r²SCAN+rVV10", "starting_structure": "a calculated one from the Materials Project"}, "values": {"electron_mass_mₑ": 2.1, "electron_masses_by_direction_mₑ": {"in the ab plane": 1.4, "along c": "over 50"}, "electron_density_of_states_mass_mₑ": 3.5, "effective_density_of_conduction_states_at_300_K_per_cm3": 1.6e+20, "distance_to_the_next_conduction_band_of_its_spin_eV": 0.03, "hole_mass_mₑ": 0.53, "hole_masses_by_direction_mₑ": {"in the ab plane": 0.35, "along c": "over 50"}, "hole_density_of_states_mass_mₑ": 1.1, "effective_density_of_valence_states_at_300_K_per_cm3": 3.1e+19, "distance_to_the_next_valence_band_of_its_spin_eV": 0.0}, "ground_state": {"method": "r²SCAN+rVV10", "program": "dft", "energy_above_hull_meV_per_atom": 69, "magnetic_order": "antiferromagnetic", "kind_of_order_is_decided_in_this_method": false}, "notes_on_the_results": {"notes": ["Electrons: 1.40 mₑ in the ab plane and 350 along c, with a harmonic mean of 2.09. Their density-of-states mass, with all bands and valleys, is 3.49 mₑ. At the edge's own wavevector, the next band of its spin lies 0.05 eV higher. Among the states within 0.1 eV of the edge, that vertical distance falls to about 0.03 eV.", "Holes: 0.35 mₑ in the ab plane and 680 along c, with a harmonic mean of 0.53. Their density-of-states mass, with all bands and valleys, is 1.15 mₑ. Two bands of one spin meet at the edge, to within 5 meV.", "The gap of these bands, 0.16 eV, is well under HSE06's, 1.33, but HSE06 can overstate the gaps of such compounds, so either may be the nearer.", "The real crystal may be a metal, without these band edges.", "The magnetic cell is twice as large as the crystal's primitive cell. That folds the bands, so the next band can be the same one, brought from another wavevector.", "The remaining notes are on the crystal's structure and ground state.", "The crystal's relaxation began in space group C2/m with 7 atoms in the primitive cell, and ended within 0.03 Å of the higher symmetry of space group P-3m1.", "Another structure of this formula, a measured one (COD 4344328) in space group C2/m, lies 51 meV per atom below the crystal.", "The magnetic order is undecided, since the lowest states are too close to rank with confidence."]}, "run_times": {"this_property": ["r²SCAN+rVV10 single point with band energies, 6 runs (14 atoms, 144 k-points, spin-polarised): from 56 s (bands at 59 k-points) to 2.5 min (bands at 320 k-points) on 16 vCPUs (AMD EPYC), summing to 11 min.", "BoltzTraP2, band interpolation and Boltzmann transport (14 atoms, 16 bands, 749 irreducible k-points): 43 s on 4 vCPUs (AMD EPYC).", "Together these used 3.0 vCPU-hours."]}}